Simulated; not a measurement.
{"formula": "Zr2WCo3", "space_group": "R-3m", "property": "magnetic ordering temperature, exchange couplings and magnons", "method": {"name": "r²SCAN linear response, with a classical Monte Carlo", "program": "The DFT code and UppASD 6.0.2"}, "notes": ["The spins are turned slightly, with all the electrons free to relax, and the energy is mapped on E = −Σ J e·e over pairs of unit vectors, so a positive J favours parallel spins.", "The Curie–Weiss temperature is much rougher than an ordering temperature, and can have the wrong sign where couplings compete.", "A coupling's neighbours are the number of such pairs that an atom of its first site has, on average.", "The values leave out spin–orbit coupling.", "The remaining notes are on the crystal's structure and ground state.", "r²SCAN puts the magnetic metals Cr, Fe and Co too low in energy beside many of their compounds, so one that has been made can seem unstable, most of all where that element is among its competing phases.", "r²SCAN can give a metal moments that are too large, or that the real one lacks, and can choose the wrong order."], "caution": "Some of these results are doubtful; see the notes after them.", "structure": {"cell": {"a": 5.105, "c": 12.02}, "sites": [["Zr", "6c", 0, 0, 0.3714], ["W", "3a", 0, 0, 0], ["Co", "9d", 0.5, 0, 0.5]], "relaxed_in": "r²SCAN", "starting_structure": "a calculated one, made by putting other elements into a structure from the Materials Project or the Crystallography Open Database and relaxing it with the learned potential PET-OMat"}, "values": {"neel_temperature_K": 334, "mean_field_temperature_K": 494, "curie_weiss_temperature_K": 194, "model_keeps_the_order": true, "magnon_bandwidth_meV": 369, "fastest_magnon_speed_km_per_s": 44, "mean_spins_with_what_they_induce_μB": {"Co": 1.09}, "chief_couplings": [{"pair": "Co–Co", "distance_Å": 2.55, "neighbours": 4, "spins": "parallel", "J_meV": 22.8}, {"pair": "Co–Co", "distance_Å": 4.27, "neighbours": 4, "spins": "opposed", "J_meV": -5.3}, {"pair": "Co–Co", "distance_Å": 4.42, "neighbours": 4, "spins": "parallel", "J_meV": 5.7}, {"pair": "Co–Co", "distance_Å": 4.97, "neighbours": 4, "spins": "opposed", "J_meV": -3.3}, {"pair": "Co–Co", "distance_Å": 4.97, "neighbours": 2, "spins": "opposed", "J_meV": 1.9}, {"pair": "Co–Co", "distance_Å": 5.11, "neighbours": 4, "spins": "parallel", "J_meV": -1.4}, {"pair": "Co–Co", "distance_Å": 5.11, "neighbours": 2, "spins": "parallel", "J_meV": -1.0}, {"pair": "Co–Co", "distance_Å": 5.59, "neighbours": 8, "spins": "opposed", "J_meV": -1.4}, {"pair": "Co–Co", "distance_Å": 6.75, "neighbours": 8, "spins": "parallel", "J_meV": -1.6}]}, "ground_state": {"method": "r²SCAN", "program": "dft", "energy_above_hull_meV_per_atom": 101, "magnetic_order": "antiferromagnetic"}, "notes_on_the_results": {"notes": ["In this calculation it is a metal.", "All of one atom's couplings add up to: Co +128 meV. In such a sum each counts as positive where it favours this order. The model fades them out between 12 and 24 Å, and each sum is of the faded ones, though the chief couplings are given whole. In the model, parallel spins lie 39 meV per spin above this order, with the structure held.", "In the model this order is stable against every small turn, so no spiral, canting or other order lies lower.", "Moments this small change their size as they turn, which the model leaves out, so the temperatures may be wrong by a factor of two or more. Couplings that oppose this order cancel 36% of those that favour it. The Monte Carlo's figure is sensitive to errors in that share.", "The magnons are from linear spin-wave theory without anisotropy. The long waves' speed in the slowest direction couldn't be settled. The higher magnons would be broadened by the electrons' spin flips. The model holds these small moments at a fixed size, so its magnons may be far off.", "The response is on a k-mesh of 500 points, with a smearing of 0.1 eV.", "A metal's distant couplings converge slowly. In our test on 142 metals of up to 16 atoms, by the force theorem, a k-mesh 1.5 times as fine, with the couplings faded out by 36 Å, changed the mean-field temperature by a median 1%. It changed those stiffnesses and magnon speeds that we would give as values by a median 3%, and one in ten by over 14%, and it reversed the order's stability against small turns in 9 of the metals."]}, "run_times": {"this_property": ["r²SCAN single point (12 atoms, 108 k-points, spin-polarised, light settings): 17 s on 4 vCPUs (AMD EPYC).", "r²SCAN single point with exchange couplings (12 atoms, 500 k-points, spin-polarised): 5.6 min on 16 vCPUs (Intel Xeon).", "UppASD, classical Heisenberg Monte Carlo temperature scan with the model's ground state and spin waves (6 spins and 5,694 couplings per cell, supercells of some thousands of spins): 5.5 min on 4 vCPUs (Intel Xeon).", "Together these used 1.9 vCPU-hours."]}}